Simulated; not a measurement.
{"formula": "Mg2PtAg", "space_group": "Fm-3m", "property": "orbital make-up of the electronic states", "method": {"name": "r²SCAN, with Löwdin's projections of the states", "program": "our DFT code", "known_error": "In our tests on 61 crystals, our DFT code and VASP agreed within 0.05 eV on a centre and 1 point on a share nine times in ten, but another choice of orbitals often changes a share by 10 to 60% of itself, and typically moves a centre by 0.1 eV, or by 0.3 for an early metal's d and 0.7 for a metal's p."}, "notes": ["Our DFT code projects the states on free atoms' orbitals, made orthogonal by Löwdin's method, and our own script averages over energy, so counts and shares are approximate.", "A shell's centre is the mean energy of the middle 80% of its filled states, over all its element's atoms, and its marks are the means around their 10% and 90% points. Its count includes its share of the bonds, so a formally empty shell has one too.", "Energies are from the Fermi level, and states are counted down to −12 eV. A shell may have gaps between its marks, so its centre is a mean and needn't be a level. Weight in a distant band can pull a mark far out, and the centre too.", "Densities of states are of both spins, and are converged to about 5%, except beside narrow peaks and in dips. Those at the Fermi level are averaged over about 0.1 eV, so beside a steep edge they take in its tail.", "These states are calculated without spin–orbit coupling, which would split Pt 5d."], "caution": "Some of these results are doubtful; see the notes after them.", "structure": {"cell": {"a": 6.425}, "sites": [["Mg", "8c", 0.25, 0.25, 0.25], ["Pt", "4a", 0, 0, 0], ["Ag", "4b", 0.5, 0.5, 0.5]], "relaxed_in": "r²SCAN", "starting_structure": "a calculated one from the Open Quantum Materials Database"}, "values": {"filled_shells": {"Pt 5d": {"electrons_per_atom": 9.5, "centre_eV": -3.15, "lower_mark_eV": -4.6, "upper_mark_eV": -2.2}, "Ag 4d": {"electrons_per_atom": 9.9, "centre_eV": -5.52, "lower_mark_eV": -6.0, "upper_mark_eV": -4.3}}, "states_at_the_fermi_level_per_eV_per_atom": 0.3, "mean_states_per_eV_per_atom_in_ranges_from_the_fermi_level": {"−1.5 to 0 eV": 0.29, "−0.3 to 0 eV": 0.31, "0 to 0.3 eV": 0.3, "0 to 1.5 eV": 0.27}, "shares_at_the_fermi_level_percent": {"Pt 5d": 16, "Ag 4d": 3, "the rest": 81}, "states_at_the_fermi_level_per_eV_per_atom_of_its_element": {"Pt 5d": 0.19, "Ag 4d": 0.032}}, "ground_state": {"method": "r²SCAN", "program": "our DFT code", "energy_above_hull_meV_per_atom": 0, "magnetic_order": "none"}, "notes_on_the_results": {"notes": ["Within 1.5 eV of the Fermi level the density of states, per eV and atom and averaged over about 0.1 eV, is highest (0.32) at −0.40 eV. Within 1.5 eV of the Fermi level it is lowest (0.22) at the lower end of that range.", "The rest of the states lies in shells that aren't named, such as most elements' outer s, or in no orbital, as between the atoms. At the Fermi level it is so large that the named shells are a poor description. Most metals' empty p shells aren't projected on, so their neighbours' counts and shares take in part of that weight.", "The remaining notes are on the crystal's structure and ground state.", "Learned potentials relaxed some other structures of this formula and put them higher, and DFT didn't calculate them, so one may still be lower."]}, "run_times": {"this_property": ["Our DFT code, r²SCAN single point with density of states (4 atoms, 10×10×10 k-mesh, 18×18×18 k-mesh for the density of states): 12 s on 4 vCPUs (AMD EPYC)."]}}